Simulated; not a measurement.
{"reaction": "Ta(OEt)5 + H2 → TaH(OEt)4 + EtOH", "what": "Exchange of OEt in pentaethoxotantalum with H2, in the gas", "ligands": {"OEt": "ethoxo"}, "about": "Each species is calculated as one uncharged molecule in vacuum, in its lowest form found, whatever its form in a real solid, liquid or vapour. Molecules are chosen to fill series, and some have never been made.", "series": ["Exchange of X in TaX5 with H2, in the gas", "Exchange of OEt in Ta(OEt)5 with a co-reactant, in the gas"], "method": {"program": "The DFT code, in Gaussian basis sets, with all electrons and scalar relativity (X2C).", "structures": "Shapes, conformers and spins were searched with the learned potential OrbMol-v2. The lowest few of each spin were then relaxed in PBE0-D3(BJ), which also gave the harmonic vibrations. That used x2c-TZVPPall on C and H, and the energies' basis on other atoms.", "energies": "Single points on those structures, each with a search for lower electronic states, in x2c-TZVPPall (quadruple zeta from K on) with added diffuse functions, and with no counterpoise correction. Open shells are unrestricted, and so is a singlet where that lowers it. Each species has the spin that is lowest in ωB97M-V, which is the main method. ωB97M(2) is a double hybrid.", "CCSD(T)": "On restricted Hartree–Fock orbitals, in x2c-TZVPPall, plus MP2's change on going to x2c-QZVPPall with added diffuse functions. Hf to Hg instead have cc-pwCVTZ-PP and cc-pwCVQZ-PP, with core potentials. The valence is correlated, with any shells just under it, and the rest is frozen. It isn't extrapolated to a complete basis.", "thermal_terms": "An ideal gas at 1 bar, of rigid rotors with PBE0-D3(BJ)'s unscaled harmonic vibrations. The entropy of modes under about 100 cm⁻¹ is damped by Grimme's formula. Only one conformer counts, so entropies and free energies of floppy molecules are rough. All the methods share these terms, and the spin–orbit shift.", "charges_and_bond_orders": "Intrinsic charges and spin populations come from the DFT code's own form of intrinsic atomic orbitals, and bond orders are Wiberg–Mayer indices in similar orbitals.", "spin_orbit_coupling": "Its shift is that of self-consistent two-component PBE0, in a triple-zeta basis with spin–orbit core potentials on heavy atoms. A light degenerate radical has its first-order lowering instead, and a free F, Cl or Br atom has its hydride's shift plus that lowering (an atom's from the DFT code's built-in PBE atom)."}, "check_against_measurements": "This reaction counts as unchecked, as the check had too few cases like it. On 30 measured exchange enthalpies (nearly all the mean, per ligand, of replacing all of a centre's halides, methyls or hydrides with HF or water), ωB97M-V is off by a mean of 5 kJ/mol (11%), and passes the marks that were set beforehand.", "check_of_the_search": "Of 139 random reactions that were searched again, with 2.5 times the effort and other random starts, 0 of 263 species and 2 of 32 saddles came out over 4 kJ/mol lower. The largest fall in a barrier was 41 kJ/mol (13%). The reaction enthalpies moved by a mean of 0.1 kJ/mol (0.04%). That leaves out 1 whose repeat hadn't ended.", "products_less_reactants": {"enthalpy_at_298_K_kJ_per_mol": {"ωB97M-V": 122.2, "PBE0-D3(BJ)": 114.8, "r²SCAN-D4": 130.2, "ωB97M(2)": 125.9, "CCSD(T)": 132.4}, "agreement": "The 5 values agree on its sign. They span 18 kJ/mol, or 14% of ωB97M-V's.", "its_parts_kJ_per_mol": {"ωB97M-V electronic energy": 110.0, "spin–orbit shift": -0.4, "PBE0-D3(BJ) zero-point energy": 19.0, "heating to 298 K": -6.3}, "PBE0-D3(BJ)_entropy_at_298_K_J_per_mol_K": 60, "ωB97M-V_Gibbs_energy_at_1_bar_kJ_per_mol": {"298 K": 104, "500 K": 91, "700 K": 79}, "D3(BJ)_dispersion's_part_of_PBE0's_value_kJ_per_mol": 14.1}, "barrier": {"path": "One step, in the reactant's spin, in which one molecule of the co-reactant binds to the centre, and passes a hydrogen to the leaving ligand's donor atom. No other mechanism was searched, and one may be faster.", "search": "It's the lowest found in 48 tries with the learned potential OrbMol-v2, refined in PBE0-D3(BJ). Only the potential's own saddle, which lies close by, was followed downhill to both sides.", "check_against_measurements": "This kind of step is unchecked, as the check had no such case. A check on 9 measured activation energies (of β-hydride elimination from alkyls of B, Al and Ga, and of the decay of SiH4, Si2H6 and GeH4) missed its marks, as only 5 gave a saddle in PBE0. With ωB97M-V added for such saddles, 9 of the same cases give one, and ωB97M-V is off by a mean of 10 kJ/mol (6.3%), and most on Si2H6, whose saddle lies under its products. Its changes between like molecules are 83% off, and too few are clear for a verdict.", "notes": ["In enthalpy the saddle lies below the separate products, so parting those takes more than this barrier."], "from_the_separate_reactants_to_the_saddle_without_tunnelling": {"enthalpy_at_298_K_kJ_per_mol": {"ωB97M-V": 113.5, "PBE0-D3(BJ)": 102.2, "r²SCAN-D4": 104.6, "ωB97M(2)": 113.9}, "agreement": "The 4 values agree on its sign. They span 12 kJ/mol, or 10% of ωB97M-V's.", "no_value": {"CCSD(T)": "A run failed, or lacked memory."}, "its_parts_kJ_per_mol": {"ωB97M-V electronic energy": 108.9, "spin–orbit shift": 0.3, "PBE0-D3(BJ) zero-point energy": 12.3, "heating to 298 K": -8.0}, "PBE0-D3(BJ)_entropy_at_298_K_J_per_mol_K": -125, "ωB97M-V_Gibbs_energy_at_1_bar_kJ_per_mol": {"298 K": 151, "500 K": 177, "700 K": 204}, "D3(BJ)_dispersion's_part_of_PBE0's_value_kJ_per_mol": -9.5}, "saddle_in_PBE0-D3(BJ)": {"imaginary_wavenumber_cm⁻¹": 1088, "breaking": [{"bond": "H–H", "length_Å": 1.021, "order": 0.43}, {"bond": "Ta–O", "length_Å": 2.18, "order": 0.41}], "forming": [{"bond": "O–H", "length_Å": 1.239, "order": 0.36}, {"bond": "Ta–H", "length_Å": 2.032, "order": 0.28}], "moving_hydrogen's_intrinsic_charge_e": 0.23, "centre's_intrinsic_charge_e": 1.73, "atoms_Å": "Ta 0.000 0.000 0.000; C -2.582 -2.515 -2.292; C -2.305 -1.968 -0.910; O -1.108 -1.254 -0.890; H -3.511 -3.089 -2.295; H -2.675 -1.705 -3.018; H -1.770 -3.169 -2.613; H -3.126 -1.317 -0.583; H -2.238 -2.787 -0.184; C 2.723 -1.344 2.307; C 1.233 -1.235 2.538; O 0.534 -1.241 1.323; H 3.083 -0.485 1.737; H 2.961 -2.252 1.751; H 3.255 -1.372 3.260; H 1.002 -0.312 3.081; H 0.876 -2.077 3.140; C -0.284 2.512 3.098; C 0.157 2.677 1.660; O 0.530 1.459 1.094; H -1.136 1.833 3.158; H 0.526 2.105 3.706; H -0.579 3.475 3.519; H 1.015 3.357 1.603; H -0.646 3.120 1.060; C 2.701 2.074 -1.366; C 2.453 0.682 -1.901; O 1.404 0.036 -1.239; H 1.810 2.693 -1.477; H 2.961 2.042 -0.307; H 3.523 2.543 -1.913; H 2.210 0.721 -2.969; H 3.351 0.064 -1.796; C -1.032 1.241 -3.347; C -1.921 1.453 -2.144; O -1.167 1.574 -0.956; H -1.632 1.212 -4.260; H -0.311 2.056 -3.438; H -0.486 0.301 -3.264; H -2.631 0.622 -2.056; H -2.506 2.370 -2.264; H -1.795 0.463 0.834; H -1.739 1.094 0.033"}}, "rates": {"method": "Transition-state theory for this one path, with no tunnelling or recrossing, for a free precursor molecule in 100 Pa of the co-reactant. It's capped where the step or its reverse would outrun the collisions of hard spheres 5 Å across. It's the forward rate alone, in the high-pressure limit, so a small molecule at a reactor's pressure can be far slower, and a surface far faster. The rates aren't checked against measurements, and an error of 10 kJ/mol changes one 8-fold at 300 °C. The methods share their entropies, whose error can be tenfold too, and isn't in the spread.", "200 °C": {"log10_of_the_rate_per_s": {"ωB97M-V": -9.1, "PBE0-D3(BJ)": -7.9, "r²SCAN-D4": -8.2, "ωB97M(2)": -9.2}, "spread_across_methods_in_powers_of_ten": 1.3, "in_ωB97M-V": {"set_by": "the saddle", "ΔH_kJ_per_mol": 110, "log10_of_the_prefactor_of_exp(−ΔH/RT)_per_s": 3.0}}, "300 °C": {"log10_of_the_rate_per_s": {"ωB97M-V": -6.9, "PBE0-D3(BJ)": -5.9, "r²SCAN-D4": -6.1, "ωB97M(2)": -7.0}, "spread_across_methods_in_powers_of_ten": 1.1, "in_ωB97M-V": {"set_by": "the saddle", "ΔH_kJ_per_mol": 109, "log10_of_the_prefactor_of_exp(−ΔH/RT)_per_s": 3.0}}, "400 °C": {"log10_of_the_rate_per_s": {"ωB97M-V": -5.4, "PBE0-D3(BJ)": -4.5, "r²SCAN-D4": -4.7, "ωB97M(2)": -5.4}, "spread_across_methods_in_powers_of_ten": 0.9, "in_ωB97M-V": {"set_by": "the saddle", "ΔH_kJ_per_mol": 109, "log10_of_the_prefactor_of_exp(−ΔH/RT)_per_s": 3.0}}}, "species": [{"species": "Ta(OEt)5", "name": "pentaethoxotantalum", "formula": "C10H25O5Ta", "spin": "singlet", "starts_relaxed": {"by the learned potential": 56, "by DFT, until clearly higher": 2}, "in_PBE0-D3(BJ)": {"bonds_to_the_centre": [{"ligand": "OEt", "count": 4, "distances_Å": {"Ta–O": 1.912}, "bond_order": 0.9, "relaxed_force_constant_N_per_m": 333, "ligand's_intrinsic_charge_e": -0.38}, {"ligand": "OEt", "count": 1, "distances_Å": {"Ta–O": 1.892}, "bond_order": 0.94, "relaxed_force_constant_N_per_m": 379, "ligand's_intrinsic_charge_e": -0.35}], "angles_degrees": {"O–Ta–O": [86, 87, 90, 91, 92, 95, 119, 122, 173]}, "centre's_charge_e": {"intrinsic": 1.83, "Bader": 3.01}, "dipole_moment_D": 1.16, "highest_filled_level_eV": -7.57, "orbital_gap_eV": 7.32, "zero_point_energy_kJ_per_mol": 924.0, "entropy_at_298_K_J_per_mol_K": 685, "strongest_harmonic_infrared_bands_[cm⁻¹,km/mol]": [[570, 363], [1106, 243], [1143, 671], [1175, 997], [3126, 249]], "atoms_Å": "Ta 0.000 0.000 0.000; C -3.461 -1.423 0.446; C -2.456 -1.678 -0.654; O -1.619 -0.565 -0.845; H -4.126 -2.281 0.567; H -2.953 -1.248 1.397; H -4.068 -0.545 0.217; H -1.851 -2.560 -0.418; H -2.972 -1.873 -1.600; C 1.082 -3.160 2.527; C -0.114 -2.308 2.164; O 0.096 -1.640 0.961; H 1.972 -2.538 2.639; H 1.277 -3.900 1.750; H 0.904 -3.684 3.469; H -0.306 -1.566 2.950; H -1.010 -2.937 2.079; C -1.713 2.417 2.397; C -0.246 2.201 2.104; O -0.003 0.878 1.699; H -2.312 2.247 1.500; H -2.056 1.730 3.172; H -1.891 3.440 2.739; H 0.352 2.391 3.002; H 0.091 2.895 1.326; C 1.859 -0.206 -3.310; C 2.291 0.387 -1.990; O 1.639 -0.241 -0.913; H 2.072 -1.276 -3.341; H 0.786 -0.065 -3.459; H 2.386 0.276 -4.136; H 3.368 0.259 -1.846; H 2.071 1.461 -1.967; C -0.738 3.084 -2.757; C -1.263 2.503 -1.462; O -0.311 1.687 -0.857; H -1.489 3.729 -3.219; H 0.160 3.677 -2.576; H -0.489 2.288 -3.460; H -2.167 1.909 -1.651; H -1.538 3.313 -0.775"}}, {"species": "H2", "name": "hydrogen", "formula": "H2", "smiles": "[H][H]", "spin": "singlet"}, {"species": "TaH(OEt)4", "name": "tetraethoxohydridotantalum", "formula": "C8H21O4Ta", "spin": "singlet", "starts_relaxed": {"by the learned potential": 56, "by DFT, until clearly higher": 2}, "in_PBE0-D3(BJ)": {"bonds_to_the_centre": [{"ligand": "H", "count": 1, "distances_Å": {"Ta–H": 1.783}, "bond_order": 0.79, "relaxed_force_constant_N_per_m": 180, "ligand's_intrinsic_charge_e": -0.3}, {"ligand": "OEt", "count": 4, "distances_Å": {"Ta–O": 1.89}, "bond_order": 0.98, "relaxed_force_constant_N_per_m": 393, "ligand's_intrinsic_charge_e": -0.32}], "angles_degrees": {"H–Ta–O": [81, 119], "O–Ta–O": [94, 95, 121, 161]}, "centre's_charge_e": {"intrinsic": 1.64, "Bader": 2.82}, "dipole_moment_D": 0.85, "highest_filled_level_eV": -7.2, "orbital_gap_eV": 7.01, "zero_point_energy_kJ_per_mol": 758.9, "entropy_at_298_K_J_per_mol_K": 605, "strongest_harmonic_infrared_bands_[cm⁻¹,km/mol]": [[1141, 354], [1158, 249], [1174, 386], [1181, 542], [1790, 304]], "atoms_Å": "Ta 0.000 0.000 0.000; H -0.912 1.454 0.483; C 2.608 3.125 -0.061; C 1.420 2.685 -0.887; O 1.145 1.330 -0.700; H 2.409 2.981 1.003; H 3.497 2.550 -0.327; H 2.819 4.183 -0.230; H 1.618 2.853 -1.952; H 0.533 3.269 -0.619; C 3.292 -1.661 0.212; C 2.700 -0.719 1.236; O 1.294 -0.716 1.181; H 2.917 -2.676 0.360; H 4.381 -1.680 0.295; H 3.034 -1.341 -0.800; H 2.988 -1.024 2.246; H 3.072 0.298 1.073; C -3.832 -1.169 0.707; C -2.672 -0.688 1.549; O -1.462 -0.824 0.869; H -3.910 -0.582 -0.210; H -3.704 -2.218 0.436; H -4.770 -1.069 1.258; H -2.614 -1.266 2.478; H -2.811 0.364 1.822; C -0.239 -3.199 -1.826; C -1.029 -1.944 -2.121; O -0.349 -0.793 -1.682; H -0.104 -3.325 -0.750; H -0.764 -4.078 -2.208; H 0.745 -3.154 -2.296; H -1.191 -1.839 -3.198; H -2.010 -1.993 -1.636"}}, {"species": "EtOH", "name": "ethanol", "formula": "C2H6O", "smiles": "CCO", "spin": "singlet"}], "run_times": ["search over shapes, conformers and spins, with the learned potential OrbMol-v2, 4 runs (2 to 41 atoms): 10 to 903 s each on 4 vCPUs (AMD EPYC).", "PBE0-D3(BJ) relaxations and vibrations, in the DFT code, 2 runs (34 to 41 atoms): 561 to 757 s each on 16 vCPUs (AMD EPYC).", "single points in four functionals, with PBE0's charges and bond orders, in the DFT code, 3 runs (34 to 43 atoms): 173 to 274 s each on 16 vCPUs (AMD EPYC).", "PBE0-D3(BJ) relaxations and vibrations, in the DFT code, 2 runs (2 to 9 atoms): 3 to 13 s each on 4 vCPUs (AMD EPYC).", "single points in four functionals, with PBE0's charges and bond orders, in the DFT code, 2 runs (2 to 9 atoms): 10 to 28 s each on 4 vCPUs (AMD EPYC).", "PBE0 single points without and with spin–orbit coupling, in the DFT code, 3 runs (34 to 43 atoms): 17 to 29 s each on 16 vCPUs (AMD EPYC).", "CCSD(T) in a triple-zeta basis, and MP2 in a quadruple-zeta one, in the DFT code, 2 runs (34 to 41 atoms): 75 to 208 s each on one H200.", "PBE0 single points without and with spin–orbit coupling, in the DFT code, 2 runs (2 to 9 atoms): 3 to 4 s each on 4 vCPUs (AMD EPYC).", "CCSD(T) in a triple-zeta basis, and MP2 in a quadruple-zeta one, in the DFT code (2 atoms): 3 s on 4 vCPUs (AMD EPYC).", "CCSD(T) in a triple-zeta basis, and MP2 in a quadruple-zeta one, in the DFT code (9 atoms): 7 s on 8 vCPUs (AMD EPYC).", "search for the saddle point, with the learned potential OrbMol-v2 (43 atoms): 2,528 s on 4 vCPUs (AMD EPYC).", "PBE0-D3(BJ) saddle search and vibrations, in the DFT code (43 atoms): 660 s on 16 vCPUs (AMD EPYC).", "CCSD(T), not tried on CPUs once it had given no value on a GPU: 1 s on 4 vCPUs (AMD EPYC)."]}